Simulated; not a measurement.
{"formula": "RbUNbO6", "space_group": "Imma", "property": "band gap", "method": {"name": "HSE06, without phonons or spin–orbit coupling, but for the values that name the coupling", "program": "dft", "known_error": "In our three tests on gaps that end in an empty f level, HSE06 without spin–orbit coupling lay 0 to 1.1 eV above the measured optical gap."}, "notes": ["The change that spin–orbit coupling makes to the gap is from HSE06 made self-consistent with it.", "Coordinates of k are in the reciprocal axes of the conventional cell."], "structure": {"cell": {"a": 7.437, "b": 7.843, "c": 10.722}, "sites": [["Rb", "4e", 0, 0.25, 0.6012], ["U", "4a", 0, 0, 0], ["Nb", "4c", 0.25, 0.25, 0.25], ["O", "4e", 0, 0.25, 0.3049], ["O", "4e", 0, 0.25, 0.9254], ["O", "16j", 0.1969, 0.0688, 0.1247]], "relaxed_in": "r²SCAN", "starting_structure": "a calculated one from the Alexandria database"}, "values": {"band_gap_eV": 3.42, "gap_type": "direct", "valence_top_at": "zone-boundary point k = (0, 0, 1)", "conduction_bottom_at": "zone-boundary point k = (0, 0, 1)", "least_direct_gap_eV": 3.42, "band_gap_with_spin_orbit_eV": 3.14, "gap_type_with_spin_orbit": "indirect, but nearly direct", "least_direct_gap_with_spin_orbit_eV": 3.16}, "ground_state": {"method": "r²SCAN", "program": "dft", "energy_above_hull_meV_per_atom": 31, "band_gap_eV": 2.05, "band_gap_with_spin_orbit_eV": 1.71, "magnetic_order": "none"}, "run_times": {"this_property": ["HSE06 single point with band energies, 2 runs (18 atoms): 20 s (16 k-points, bands at 1 k-point) and 2.2 min (3×3×3 k-mesh, bands at 7 k-points) on 16 vCPUs.", "HSE06+SOC single point with band energies (18 atoms, 16 k-points, bands at 1 k-point): 94 s on 32 vCPUs (AMD EPYC).", "Together these used 90 vCPU-minutes."]}}